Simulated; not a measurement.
{"formula": "Ba2Cu3GaSn4", "space_group": "P-4m2", "property": "Mössbauer parameters", "of": {"nucleus": "119Sn"}, "method": {"name": "r²SCAN", "program": "dft", "known_error": "In our tests its isomer shifts missed 27 measured ones by 0.12 mm/s on average, and its splittings were typically a quarter off, and too large for tin(II)."}, "notes": ["The parameters are for atoms at rest. Velocities are for the γ ray of 23.87 keV. The splitting has the sign of eQVzz, for the excited level's tabulated quadrupole moment Q of −132 mb (Stone, IAEA, INDC(NDS)-0833, 2021). A site's number counts its element's sites in the structure's order.", "The isomer shift is against CaSnO₃ or SnO₂, from the density at the nucleus by a straight line that is fitted to the measured shifts of 27 sites. How well it ranks similar crystals hasn't been tested.", "Spin–orbit coupling is left out, which can move the gradients at and beside Sn. In our tests it moved some heavy elements' by next to nothing, and Bi's in Bi₂Se₃ by over half."], "structure": {"cell": {"a": 4.645, "c": 11.161}, "sites": [["Ba", "2g", 0, 0.5, 0.2458], ["Cu", "1a", 0, 0, 0], ["Cu", "2g", 0, 0.5, 0.6274], ["Ga", "1b", 0.5, 0.5, 0], ["Sn", "1c", 0.5, 0.5, 0.5], ["Sn", "1d", 0, 0, 0.5], ["Sn", "2g", 0, 0.5, 0.8668]], "relaxed_in": "r²SCAN", "starting_structure": "a calculated one from the Alexandria database"}, "values": {"sites": {"Sn1": {"isomer_shift_mm_per_s": 2.1, "quadrupole_splitting_mm_per_s": 1.54, "Vzz_1e21_V_per_m2": -18.6, "asymmetry": 0, "Vzz_axis": "along c"}, "Sn2": {"isomer_shift_mm_per_s": 2.11, "quadrupole_splitting_mm_per_s": 1.51, "Vzz_1e21_V_per_m2": -18.2, "asymmetry": 0, "Vzz_axis": "along c"}, "Sn3": {"isomer_shift_mm_per_s": 1.93, "quadrupole_splitting_mm_per_s": -0.63, "Vzz_1e21_V_per_m2": 7.34, "asymmetry": 0.51, "Vzz_axis": "at right angles to c"}}, "mean_isomer_shift_mm_per_s": 2.01}, "ground_state": {"method": "r²SCAN", "program": "dft", "energy_above_hull_meV_per_atom": 65, "magnetic_order": "none"}, "notes_on_the_results": {"notes": ["By Löwdin's projections, Sn1's valence shell holds 1.49 s and 2.88 p electrons, of which the p orbital along the axis of Vzz holds 1.13 electrons, and the two across it 0.87 each on average; Sn2's valence shell holds 1.49 s and 2.86 p electrons, of which the p orbital along the axis of Vzz holds 1.12 electrons, and the two across it 0.87 each on average; Sn3's valence shell holds 1.33 s and 2.96 p electrons, of which the p orbital along the axis of Vzz holds 0.85 electrons, and the two across it 1.05 each on average. These counts move charge from anions to cations, so they compare only between sites with like neighbours, and to about 0.03 electron. In our tests such counts followed large changes of a gradient, but not always those of about 10%. In a few test crystals an s electron was worth about +3.6 mm/s of shift, and a p electron −0.4."]}, "run_times": {"this_property": ["r²SCAN single point with electric field gradients (10 atoms, 1,620 k-points): 33 s on 16 vCPUs (AMD EPYC).", "r²SCAN single point with electric field gradients (10 atoms, 768 k-points): 77 s on 4 vCPUs (AMD EPYC).", "r²SCAN single point (10 atoms, 384 k-points): 59 s on 4 vCPUs (AMD EPYC).", "Together these used 18 vCPU-minutes."]}}